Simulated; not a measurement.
{"formula": "VOF", "space_group": "P2_1/c", "property": "refractive index and optical absorption", "method": {"name": "r²SCAN+U by independent particles, moved to HSE06's gap, without excitons, local fields, phonons or spin–orbit coupling", "program": "dft", "known_error": "We have no test on magnets, and in our tests on 54 other crystals with direct gaps over 1.2 eV, it missed the refractive index measured below the gap by 3% on average."}, "notes": ["In a magnet one shift for all transitions is crude, and those within an ion's own shell, which colour many such crystals, are missing.", "The onsets share the error of HSE06's gap. In our tests on seven magnetic oxides of Ti or V, HSE06's gap was 0.9 to 2.2 eV wider than the measured one.", "Coordinates of k are in the reciprocal axes of the conventional cell.", "The remaining notes are on the crystal's structure and ground state.", "In our tests on oxides, the gap in r²SCAN with a U missed measured ones by 0.5 eV on average, and was about as often too wide as too narrow.", "r²SCAN+U can choose the wrong magnetic order, or give one to a crystal that really has none."], "values": {"refractive_index_at_long_wavelengths": 1.97, "electronic_permittivity": 3.87, "refractive_index_at_589_nm": 2.01, "refractive_index_at_589_nm_by_polarisation": {"nearly perpendicular to the bc plane": 1.93, "along b": 2.05, "at 4° from c": 2.06}, "birefringence_at_long_wavelengths": 0.113, "birefringence_at_589_nm": 0.128, "abbe_number": 30, "onset_of_direct_absorption_at_1_per_μm_eV": 3.94, "onset_above_band_gap_eV": 0.03, "onset_of_direct_absorption_at_10_per_μm_eV": 4.65, "direct_absorption_at_589_nm_per_μm": 0, "efficiency_of_an_ideal_solar_cell_0.5_μm_thick_by_direct_absorption_percent": 0.0}, "structure": {"cell": {"a": 5.058, "b": 4.881, "c": 5.046, "beta": 101.95}, "sites": [["V", "4e", 0.1953, 0.0327, 0.2941], ["O", "4e", 0.0439, 0.7472, 0.5097], ["F", "4e", 0.4524, 0.2015, 0.6342]], "relaxed_in": "r²SCAN+U (U = 1 eV on V)", "starting_structure": "a calculated one from the Alexandria database"}, "ground_state": {"method": "r²SCAN+U", "program": "dft", "energy_above_hull_meV_per_atom": 15, "magnetic_order": "antiferromagnetic"}, "notes_on_the_results": {"notes": ["Every transition is moved up by 1.56 eV, which makes the least direct gap 3.93 eV, as in HSE06. That is also its band gap, to within 0.02 eV.", "The transition across r²SCAN+U's least direct gap, at a point near k = (0, 0.07, 0), is forbidden or nearly so: its Kane energy 2|p|²/m is under 0.01 eV. The first transition at that point whose mean Kane energy is 1 eV or more lies 2.73 eV higher.", "The polarisations' onsets lie close together: their spread, from where one reaches 1 per μm to where all do, is 0.04 eV.", "Up to 11 eV, the mean ε₂, smoothed by 0.1 eV, has peaks of 1.6 at 5.5 eV and 6.3 at 8.8 eV.", "The remaining notes are on the crystal's structure and ground state.", "The crystal lies 15 meV per atom above another structure of this formula, one from our own calculations in space group Pmn2_1."]}, "run_times": {"this_property": ["HSE06 single point with band energies (12 atoms, 64 k-points, bands at 3 k-points, spin-polarised): 38 s on 16 vCPUs (AMD EPYC).", "r²SCAN+U single point with independent-particle optics (12 atoms, 288 k-points, 103 bands, k·p interpolation between the k-points, spin-polarised): 53 s on 16 vCPUs (AMD EPYC).", "r²SCAN+U single point with independent-particle optics (12 atoms, 288 k-points, 1 k-point for the optics, 37 empty bands, spin-polarised): 66 s on 16 vCPUs (Intel Xeon).", "Together these used 42 vCPU-minutes."]}}